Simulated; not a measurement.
{"formula": "Zr5Mn4Cu", "space_group": "P4/mmm", "property": "magnetic moments under pressure", "method": {"name": "r²SCAN, from cells of slightly less and more volume with the shape and atoms relaxed, at 0 K", "program": "dft", "known_error": "In our tests of r²SCAN on three strongly magnetic metals, the net moment's fall with pressure was within 12% of the measured one in two of them, but three times too small in YFe₂, and in 29 crystals whose d ln m/d ln V was 1 or more, another meta-GGA found no magnetic order in half, and typically differed by a factor of two in the rest."}, "notes": ["r²SCAN can give V, Cr or Mn moments that are too large, or that the real metal lacks, and may then make it far too soft. In one test, on ten metals in which a third or more of the atoms were of those elements and had at least 1 μB, three bulk moduli were 24 to 43% below the measured ones, and the rest within 18%.", "The remaining notes are on the crystal's structure and ground state.", "r²SCAN can give a metal moments that are too large, or that the real one lacks, and can choose the wrong order.", "r²SCAN's large moments on Mn made several metals' volumes over 5% too large in our tests."], "caution": "The crystal's structure or ground state is in some doubt; see the notes after the results.", "structure": {"cell": {"a": 3.144, "c": 18.923}, "sites": [["Zr", "1a", 0, 0, 0], ["Zr", "2g", 0, 0, 0.206], ["Zr", "2g", 0, 0, 0.4073], ["Mn", "2h", 0.5, 0.5, 0.1011], ["Mn", "2h", 0.5, 0.5, 0.3085], ["Cu", "1d", 0.5, 0.5, 0.5]], "relaxed_in": "r²SCAN", "starting_structure": "a guess, made by putting other elements into a known structure and scaling its cell"}, "values": {"log_moment_slope_with_log_volume": 0.86, "hydrostatic_bulk_modulus_GPa": 87.9}, "ground_state": {"method": "r²SCAN", "program": "dft", "energy_above_hull_meV_per_atom": 103, "magnetic_order": "antiferromagnetic"}, "notes_on_the_results": {"notes": ["With 2% less and more volume (steps of 0.02 in ln V), and the shape and atoms relaxed, in the same magnetic order, the pressure changes by +1.82 and −1.70 GPa, which is a bulk modulus of 87.9 GPa. Each 1% of volume changes a by 0.34% and c by 0.33%.", "The integral of the spin density's size, which is 1.93 μB per atom, changes by −1.77% when squeezed and by +1.68% when stretched, so d ln m/d ln V is 0.86.", "The remaining notes are on the crystal's structure and ground state.", "The crystal's relaxation moved far from the starting structure."]}, "run_times": {"this_property": ["r²SCAN relaxation in a fixed cell, 7 runs (20 atoms, 242 k-points, spin-polarised): from 55 s (2 steps) to 2.4 min (4 steps) on 16 vCPUs, summing to 11 min."]}}